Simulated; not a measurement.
{"property": "capture of carriers at a defect's level", "host": "monoclinic HfO₂", "formula": "HfO2", "space_group": "P2_1/c", "defect": "Mg on a site of Hf next to Ti on a site of Hf", "symbol": "Mg_Hf–Ti_Hf", "level": "(0/-1)", "method": "Every value is calculated by DFT, and not measured, in our plane-wave PAW DFT code. Each is under its method's name: the screened hybrid HSE06; DD-r²SCAN, which is r²SCAN with a share of 1/ε∞ = 0.22 of unscreened exact exchange; the middle-range hybrid HISS; or plain r²SCAN, whose gap is too narrow. The cell has 144 sites, on r²SCAN's lattice, with one mean-value k-point and smooth cutoffs centred on 510 eV (HSE06 and HISS) and 540 eV (DD-r²SCAN and r²SCAN). Each charge's start came from a search of many sites, shapes and spins in r²SCAN and HSE06, on an earlier build. HSE06 relaxed those starts. To find two states that a downhill path joins, one charge's structure is then given the other charge and relaxed. Each method relaxed both states at those spins, and followed each along the line through the minima, with closed shells kept unpolarised. Lower electronic states were searched for at both minima's structures, and not at the other points. The points take a looser SCF tolerance than the default, which moved a test's energy by under 0.2 meV. Where the carrier leaves its orbital on the defect, the difference of the two curves is extended as a straight line. Levels have Kumagai and Oba's correction (Phys. Rev. B 89, 195205), and count from that method's own band edges. The ions beyond the cell are added, as a second vibration that a point charge displaces, to the relaxation energies, Huang–Rhys factors, light, barriers and cross-sections. Cross-sections follow Alkauskas, Yan and Van de Walle (Phys. Rev. B 90, 075202), on each method's anharmonic curves. All take HSE06's electron–phonon coupling with the bands within 26 meV of the edge, uncorrected for the cell's charge, and a point charge's Sommerfeld factor at HSE06's harmonic mean mass. That analysis is by our own code. There is no spin–orbit coupling, dispersion term, vibrational entropy or narrowing of the gap by vibrations.", "lab_check": {"result": "This kind missed most of the marks that were set before it was compared with measurements. Only its levels passed. The figures are HSE06's, mostly for Si, Ge and GaN, and no gate oxide or silicon nitride was checked.", "levels": "Passed in HSE06 and DD-r²SCAN, and missed in the other two. 55 of 57 were found, and missed by 0.13 eV on average (10% of the gap), and by up to 0.67. DD-r²SCAN's missed by 0.13, HISS's by 0.18 and r²SCAN's by 0.28. Differences within a host missed by 0.14 eV, which is 90% of their mean size, though those over 0.2 eV had the right sign in 93% of pairs. The only three in oxides (Ga₂O₃ and ZnO) were all about 0.4 eV too shallow (34 to 71% of their depth). HSE06's gaps of GaN and AlN are 8% too narrow, and the other hybrids' 5 to 16% too wide. Oxides' gaps may be further off.", "relaxation_energies": "Missed. 20 were too large by 0.17 eV on average (53% of the measured mean), as an offset and not a factor, and the other hybrids' were larger still. In GaN about 0.07 eV of that comes from how the measured ones are defined. Changes within a host were good to 28%, and those over 0.1 eV had the right sign in 96% of pairs. Ten phonon energies were 37% too low, largely as they leave out the ions beyond the cell.", "light": "Missed. All 16 energies were too low, by 0.45 eV on average (17%; DD-r²SCAN's missed by 12% and HISS's by 11%) and by up to 1.3 in ZnO, though changes over 0.2 eV within a host all had the right sign. Ten widths in GaN were within 11% on average, but their order was unreliable.", "cross_sections": "Missed badly. 30 of 44 got a value. The 16 that release under three times their relaxation energy were off by a median factor of 10, and by up to 10⁵. The other 14 were off by a median factor of about 6,000, and by up to 10¹⁰ or more, nearly all too low, as were all 7 at attractive centres.", "barriers": "Missed. The cross-sections' own had a value for only 11, which missed by 0.02 eV on average, or as much as their size. Of the 16 classical barriers on the curves, 8 were under 0.1 eV, and the rest were 0.12 to 2.3 eV. So a high barrier or a small cross-section here doesn't show that the real capture is slow."}, "known_error": "A random sample, of 69 levels of 25 defects, was repeated in HSE06 in a cell about twice as large, at one k-point. In gaps over 2 eV the levels moved by 0.3% of the gap on average, the relaxation energies by 1.5% of their mean and the barriers by 5% of theirs. In narrower gaps those were 1.3%, 7% and 27%, the last mostly in a few cases. Cross-sections typically moved under twofold, but at worst by over 10⁵ (in Ge). By the later, fuller set of those repeats, about one in nine distances between the minima, and one in seven Huang–Rhys factors, moved by 10% or more. Searching 26 crossings in all coordinates changed their barriers by about 20% of their mean, and lowered 5 by over 0.1 eV. In a small cell, VASP's HSE06 repeated 172 sums of the two relaxation energies to 0.3% of their mean in the wider gaps, and to 0.5% in the narrower. In one more it ended in another electronic state, and was 55% higher. A barrier that rests on an extended curve is rough. Searching 61 defects again, with three times the random moves, found a lower state at 7 of their 183 stable charges (4%).", "definitions": "Q is the mass-weighted distance along the straight line from the higher charge's minimum (x = 0) to the lower's (x = 1). A charge's relaxation energy is its energy at the other's structure above its own minimum. Its phonon energy is from the cell's curvature along Q about that minimum, and its Huang–Rhys factor counts the phonons in its relaxation. A barrier on the curves is the least classical energy at which the two states meet, with the carrier at its band's edge. Tunnelling or a crossing off the line can make a real activation energy far lower, and a repulsive centre's field adds to it. Marcus's is (released − λ)²/4λ, for the mean relaxation energy λ, where the two are within twofold. A capture is inverted if it releases more than the final charge's relaxation energy. Light's energies are vertical ones, between the level and that band's edge. They're given where they lie in the gap and both charges keep the carrier on the defect, and don't show that it glows. A width is at half height, for a Gaussian. It takes one vibration along the line for all those in the cell, and so is narrower than they would give wherever soft and stiff ones both take part. A cross-section is for direct capture by many phonons alone, into one final structure, and is the coefficient over √(3kT/m), with the density-of-states mass. It leaves out capture through excited or hydrogen-like states, other vibrations, Auger capture and light, so a real one can be far larger. The carrier is taken to be in its band, though many oxides trap holes by themselves. A host's atom between the sites, with an empty site beside it, has sometimes just swung aside by about 1 Å, with its bonds whole. A small v is a vacancy.", "notes_with_values_in_HSE06_unless_they_name_another_method": ["In this host HSE06 traps a hole with no defect, about 0.11 eV from its band's edge. So a defect binds one only by as much as its level is deeper than that.", "Some of these results are doubtful; see the notes after them."], "band_gap_eV": {"HSE06": 5.72, "DD-r²SCAN": 6.58, "HISS": 6.58, "r²SCAN": 4.59}, "level_above_valence_band_eV": {"HSE06": 3.71, "DD-r²SCAN": 4.03, "HISS": 3.9, "r²SCAN": 0.88}, "distance_between_the_minima_u½Å": {"HSE06": 1.68, "DD-r²SCAN": 1.72, "HISS": 1.77, "r²SCAN": 6.14}, "longest_move_of_an_atom_Å": {"HSE06": 0.15, "DD-r²SCAN": 0.16, "HISS": 0.16, "r²SCAN": 1.07}, "part_of_each_relaxation_energy_from_ions_beyond_the_cell_eV": 0.28, "states": [{"charge": 0, "net_spin_μB": 0, "structure_in_HSE06": "One Mg lies on a 7-fold site of Hf, with 7 O at 2.03 to 2.41 Å. One Ti lies on a 7-fold site of Hf, with 6 O at 1.91 to 2.31 Å. Those two atoms are 3.70 Å apart. Of the host's other atoms, these have drawn together: O–O from 2.79 to 1.45 Å.", "relaxation_is_a_rough_one_from_an_extended_curve_in": "r²SCAN", "relaxation_energy_eV": {"HSE06": 1.1, "DD-r²SCAN": 1.14, "HISS": 1.22}, "phonon_energy_meV": {"HSE06": 51, "DD-r²SCAN": 51, "HISS": 52, "r²SCAN": 72}, "Huang_Rhys_factor": {"HSE06": 19.0, "DD-r²SCAN": 20.0, "HISS": 21.0, "r²SCAN": 30.0}}, {"charge": -1, "net_spin_μB": 1, "structure_in_HSE06": "One Mg lies on a 7-fold site of Hf, with 7 O at 2.03 to 2.33 Å. One Ti lies on a 7-fold site of Hf, with 6 O at 1.98 to 2.31 Å. Those two atoms are 3.65 Å apart. Of the host's other atoms, these have drawn together: O–O from 2.79 to 1.46 Å.", "relaxation_energy_eV": {"HSE06": 1.13, "DD-r²SCAN": 1.18, "HISS": 1.28, "r²SCAN": 3.15}, "phonon_energy_meV": {"HSE06": 49, "DD-r²SCAN": 50, "HISS": 50, "r²SCAN": 33}, "Huang_Rhys_factor": {"HSE06": 20.0, "DD-r²SCAN": 22.0, "HISS": 23.0, "r²SCAN": 90.0}}], "electron_capture": {"reaction": "Mg_Hf–Ti_Hf(0) + e⁻ → Mg_Hf–Ti_Hf(-1)", "centre": "neutral", "energy_released_eV": {"HSE06": 2.01, "DD-r²SCAN": 2.55, "HISS": 2.67, "r²SCAN": 3.71}, "barrier_rests_on_an_extended_curve_in": "DD-r²SCAN", "Marcus's_barrier_eV": {"HSE06": 0.18, "DD-r²SCAN": 0.42, "HISS": 0.41, "r²SCAN": 0.1}, "emitted_light_eV": {"HSE06": 0.88, "DD-r²SCAN": 1.37, "HISS": 1.4, "r²SCAN": 0.56}, "its_width_at_0_K_eV": {"HSE06": 0.6, "DD-r²SCAN": 0.62, "HISS": 0.65}, "absorbed_light_that_frees_the_carrier_eV": {"HSE06": 3.11, "DD-r²SCAN": 3.7, "HISS": 3.89}, "direct_multiphonon_cross_section_at_300_K_cm²": {"HSE06": 4.5e-17, "DD-r²SCAN": 4.9e-19, "HISS": 8.6e-19}, "its_range_among_the_hybrids_in_decades": 2.0, "in_HSE06": {"coupling_eV_per_u½Å": 0.017, "coupling_taken_at": "Mg_Hf–Ti_Hf(-1)", "Sommerfeld_factor_at_300_K": 1.0, "coefficient_at_300_K_cm³_per_s": 4.2e-10, "cross_section_cm²": {"150 K": 3.6e-17, "450 K": 7e-17}, "its_activation_energy_near_300_K_eV": 0.02}}, "hole_capture": {"reaction": "Mg_Hf–Ti_Hf(-1) + h⁺ → Mg_Hf–Ti_Hf(0)", "centre": "attractive", "energy_released_eV": {"HSE06": 3.71, "DD-r²SCAN": 4.03, "HISS": 3.9, "r²SCAN": 0.88}, "Marcus's_barrier_eV": {"HSE06": 1.52, "DD-r²SCAN": 1.76, "HISS": 1.41, "r²SCAN": 0.3}, "emitted_light_eV": {"HSE06": 2.61, "DD-r²SCAN": 2.88, "HISS": 2.68}, "its_width_at_0_K_eV": {"HSE06": 0.58, "DD-r²SCAN": 0.59, "HISS": 0.61}, "absorbed_light_that_frees_the_carrier_eV": {"HSE06": 4.84, "DD-r²SCAN": 5.21, "HISS": 5.18, "r²SCAN": 4.03}, "doubts_on_the_cross_section": "In HSE06 the capture releases over three times its relaxation energy, where one vibration gives far too little, and other routes usually take over. An attractive centre often captures much faster through its hydrogen-like states.", "direct_multiphonon_cross_section_at_300_K_cm²": {"HSE06": "under 1e-24", "DD-r²SCAN": "under 1e-24", "HISS": "under 1e-24"}, "in_HSE06": {"coupling_eV_per_u½Å": 0.0044, "coupling_taken_at": "Mg_Hf–Ti_Hf(0)", "Sommerfeld_factor_at_300_K": 15.0}}, "agreement_between_methods": {"the_level_lies": {"in the gap's upper half": "HSE06, DD-r²SCAN and HISS", "in the gap's lower half": "r²SCAN"}, "the_lower_barrier_on_the_curves_is": {"the electron's": "HSE06, DD-r²SCAN, HISS and r²SCAN"}, "the_electron's_capture_is": {"inverted": "HSE06, DD-r²SCAN, HISS and r²SCAN"}, "the_hole's_capture_is": {"inverted": "HSE06, DD-r²SCAN and HISS", "not inverted": "r²SCAN"}, "range_of_λ_among_the_hybrids_as_percent_of_its_mean": 12}, "atoms_in_HSE06": {"orbital_that_takes_the_carrier": "By Löwdin's projections at x = 0.5 and one k-point, which can make like atoms differ, it has 81% on Ti1 (mostly d), and 1% on the half of the atoms that is furthest from the defect.", "bonds_and_near_distances_that_change_most_Å_from_0_to_-1": ["O2–Ti1 1.909 → 2.073", "Hf2–O1 2.264 → 2.113", "O4–Ti1 1.933 → 2.033", "O1–Ti1 1.908 → 2.007", "Hf1–O2 2.257 → 2.162", "O2–Mg1 2.415 → 2.327"], "columns": "atom | place at x = 0, in Å from the defect's middle | move to x = 1, in Å | moments at x = 0 and 1, in μB | Bader charges likewise", "nearest_atoms": ["Mg1 | -0.20 -1.20 1.40 | -0.02 0.03 -0.04 | 0.00 0.00 | 1.77 1.77", "Ti1 | 0.20 1.20 -1.40 | 0.03 0.01 0.02 | 0.00 0.85 | 2.40 2.09", "O1 | 1.78 2.09 -0.80 | 0.14 0.06 -0.02 | 0.00 0.01 | -1.31 -1.36", "O2 | -1.07 0.21 -0.36 | -0.12 -0.07 0.06 | 0.00 0.02 | -1.35 -1.42", "O3 | 1.36 -0.23 -1.88 | 0.06 -0.04 -0.01 | 0.00 0.01 | -1.31 -1.35", "O4 | -0.38 2.59 -2.61 | -0.04 0.07 -0.04 | 0.00 0.01 | -1.35 -1.39", "O5 | -0.86 -2.45 -0.06 | 0.01 -0.03 0.00 | 0.00 0.00 | -1.45 -1.45", "O6 | 1.58 -2.11 1.73 | -0.01 0.01 -0.01 | 0.00 0.00 | -1.39 -1.39", "O7 | 0.91 0.51 1.63 | 0.00 0.01 -0.02 | 0.00 0.01 | -0.76 -0.76", "O8 | -1.28 -2.56 2.61 | 0.00 0.00 0.00 | 0.00 0.00 | -1.44 -1.44", "O9 | -0.86 0.15 -2.91 | -0.04 -0.02 0.01 | 0.00 0.01 | -1.37 -1.40", "O10 | -1.72 0.15 2.42 | -0.01 0.00 0.03 | 0.00 0.00 | -1.44 -1.44", "O11 | 0.86 0.02 3.00 | 0.00 0.01 -0.01 | 0.00 0.01 | -0.79 -0.80", "O12 | -0.80 2.77 -0.03 | -0.01 0.01 -0.01 | 0.00 0.01 | -1.38 -1.39", "Hf1 | -2.29 1.59 0.95 | 0.02 -0.03 -0.02 | 0.00 0.00 | 2.78 2.78", "Hf2 | 3.11 3.72 -1.62 | -0.01 -0.02 0.01 | 0.00 0.00 | 2.78 2.77"]}, "curves_in_HSE06": {"columns": "x | Q in u½Å | the cell's energy in eV above its own minimum, of Mg_Hf–Ti_Hf(0) | of Mg_Hf–Ti_Hf(-1). Brackets mark a point that the curve leaves out, as one charge's electrons are changing their state there or before it, and a dash one that wasn't obtained.", "points": ["-1.59 | -2.68 | 2.623 | –", "-1.20 | -2.02 | 1.419 | –", "-0.81 | -1.36 | 0.616 | (2.624)", "-0.41 | -0.68 | 0.150 | 1.667", "0.00 | 0.00 | 0.000 | 0.841", "0.25 | 0.42 | 0.054 | 0.471", "0.50 | 0.84 | 0.210 | 0.208", "0.75 | 1.26 | 0.465 | 0.052", "1.00 | 1.68 | 0.814 | 0.000", "1.41 | 2.37 | 1.584 | 0.138", "1.86 | 3.12 | 2.691 | 0.599", "2.31 | 3.88 | 4.103 | 1.402", "2.79 | 4.68 | 5.883 | 2.606"]}, "host_crystal": {"primitive_cell_Å": ["5.1136 0.0000 -0.0068", "0.0000 5.1816 0.0000", "-0.8647 0.0000 5.2237"], "supercell_matrix": [[-1, 2, -1], [1, 2, 1], [2, -1, -1]], "nearest_image_Å": 12.4, "means_over_directions_in_r²SCAN": {"optical_permittivity": 4.55, "static_permittivity": 17.6, "mean_longitudinal_optical_phonon_meV": 83}, "masses_of_one_band_and_valley_in_HSE06": {"electron": {"density_of_states": 1.6, "harmonic_mean": 1.3}, "hole": {"density_of_states": 3.1, "harmonic_mean": 2.7}}}, "notes_on_the_results": {"notes_with_values_in_HSE06_unless_they_name_another_method": ["This Mg_Hf–Ti_Hf(-1) lies 1.95 eV above the lowest that was found at that charge, and so is metastable.", "Mg_Hf–Ti_Hf(-1) is never the lowest charge (a negative U), by at least 0.36 eV: 0 and -2 are equal at 1.40 eV from the valence band's edge.", "In r²SCAN an atom ended over 0.25 Å from its start, so the values are for another structure than HSE06's.", "In r²SCAN the carrier moves to other atoms on the way to the conduction band, and the curves follow it. Its first orbital might give a lower barrier.", "In r²SCAN an atom moves by over 0.6 Å, so one straight vibration describes the change only roughly."]}, "run_times": ["HSE06 relaxation and search for lower electronic states in our DFT code, 4 runs (144 atoms): 44 to 96 s each on one H100.", "HSE06 in our DFT code: both charges' relaxations, the points of both curves, and the searches for lower electronic states (144 atoms): 251 s on one H100.", "HSE06 relaxation of the perfect supercell, and band edges in the primitive cell, in our DFT code (144 atoms): 19 s on one H200.", "HSE06 electron–phonon couplings with the band edges in our DFT code (144 atoms): 182 s on one H100.", "DD-r²SCAN in our DFT code: both charges' relaxations, the points of both curves, and the searches for lower electronic states (144 atoms): 315 s on one H100.", "DD-r²SCAN relaxation of the perfect supercell, and band edges in the primitive cell, in our DFT code (144 atoms): 17 s on one H200.", "HISS in our DFT code: both charges' relaxations, the points of both curves, and the searches for lower electronic states (144 atoms): 339 s on one H100.", "HISS relaxation of the perfect supercell, and band edges in the primitive cell, in our DFT code (144 atoms): 49 s on one H200.", "r²SCAN in our DFT code: both charges' relaxations, the points of both curves, and the searches for lower electronic states (144 atoms): 1,807 s on 32 vCPUs (Intel Xeon 6975P-C).", "r²SCAN relaxation of the perfect supercell, and band edges in the primitive cell, in our DFT code (144 atoms): 20 s on 32 vCPUs (AMD EPYC)."]}